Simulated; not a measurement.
{"formula": "YbSi", "space_group": "Cmcm", "property": "relaxed structure and formation energy", "method": {"name": "r²SCAN", "program": "our DFT code", "known_error": "On alloys and other crystals with few anions or none in our tests, it missed measured formation enthalpies by 0.05 eV per atom and volumes by 1.5% on average."}, "notes": ["A learned potential took the relaxation's first steps, and DFT finished it. No distortion of lower symmetry was looked for, except any that an order of spins or orbitals brings, so the crystal may be unstable against one.", "The hull is built from a list of measured and predicted phases of these elements, in the same method. Most of those were relaxed by a learned potential and then loosely by DFT, which in a few left the potential's cell as it was.", "The states at the Fermi level are averaged over about 0.1 eV.", "The formation energy is relative to fcc Yb and diamond Si.", "The relaxed crystal is itself among the listed phases, one from the Materials Project.", "r²SCAN binds trivalent Yb too weakly, by about 0.6 eV for each Yb atom beyond its usual error, and divalent YbCl₂ by 0.4, in our tests against measurement. It also puts Yb's filled 4f levels too high, which narrows the gap of a compound of divalent Yb or closes it."], "values": {"formation_energy_eV_per_atom": -0.732, "energy_above_hull_meV_per_atom": 0, "cohesive_energy_eV_per_atom": 4.08, "band_gap_eV": 0.0, "states_at_fermi_level_per_eV_per_atom": 0.99, "unenhanced_sommerfeld_coefficient_mJ_per_K2_per_mol_of_atoms": 2.33, "density_g_per_cm3": 7.67, "volume_Å3_per_atom": 21.78, "magnetic_order": "none", "formation_energy_with_spin_orbit_eV_per_atom": -0.755, "band_gap_with_spin_orbit_eV": 0.0, "states_at_fermi_level_with_spin_orbit_per_eV_per_atom": null, "dimensions_of_bonding": 3, "is_polar": false, "nearest_neighbours_Å": {"Si–Si": 2.44, "Yb–Si": 2.98}, "neighbours": {"Yb": "7 Si (4 at 2.98, 1 at 3.02 and 2 at 3.11 Å) and 6 Yb (2 at 3.51 and 4 at 3.70 Å)", "Si": "2 Si at 2.44 Å (104° apart) and 7 Yb (4 at 2.98, 1 at 3.02 and 2 at 3.11 Å)"}, "lowest_mixture_of_other_formulas": [{"formula": "Yb5Si4", "space_group": "Pnma", "share_of_atoms": 0.562, "formation_energy_eV_per_atom": -0.713, "structure_is_from": "the Materials Project"}, {"formula": "Yb3Si4", "space_group": "Immm", "share_of_atoms": 0.438, "formation_energy_eV_per_atom": -0.662, "structure_is_by_analogy": true}], "energy_above_that_mixture_meV_per_atom": -41}, "measured": ["Measured: density 8.169 g/cm³ (X-ray).", "Measured: formation enthalpy -102.2 kJ/mol (298 K, Knudsen effusion mass spectrometry and weight loss).", "Measured: formation enthalpy -0.5296 eV/atom (298 K, Knudsen effusion mass spectrometry and weight loss).", "Measured: formation enthalpy -102.2 kJ/mol, or -0.5296 eV/atom (298 K, Knudsen effusion mass spectrometry and weight loss)."], "structure": {"cell": {"a": 4.34, "b": 10.483, "c": 3.829}, "sites": [["Yb", "4c", 0, 0.1401, 0.25], ["Si", "4c", 0, 0.4281, 0.25]], "relaxed_in": "r²SCAN", "before_relaxation": {"source": "a calculated one from the Materials Project", "space_group": "Cmcm", "cell": {"a": 4.541, "b": 10.618, "c": 3.882}, "sites": [["Yb", "4c", 0, 0.1383, 0.25], ["Si", "4c", 0, 0.4307, 0.25]]}}, "notes_on_the_results": {"notes": ["The values with spin–orbit coupling rest on a further run, with no atom moved. All the others leave it out. In our tests on six compounds, our DFT code and VASP differed by 0.01 eV per atom on average in the coupling's effect on the formation energy. The states vary steeply with energy near the Fermi level, so their average can be far from the density at that level itself.", "Only estimates put some other structures of this formula higher, so one may still be lower. They rest partly on a stored DFT result in our DFT code's r²SCAN+rVV10, shifted by a fit to the scale of our DFT code's r²SCAN, and partly on a structure that a learned potential relaxed, and DFT didn't. Of those with another symmetry than this one, the nearest is in space group Pnma, and is estimated to lie about 10 meV per atom higher.", "No lower state came from starting with parallel or opposed spins."]}, "run_times": {"relaxation_and_ground_state": ["Our DFT code, r²SCAN single point, 10 runs: from 8 s (4 atoms, 420 k-points, light settings) to 2.4 min (4 atoms, 420 k-points, spin-polarised, light settings) on 4 vCPUs (AMD EPYC), summing to 6.7 min.", "Our DFT code, r²SCAN single point, 2 runs (8 atoms, spin-polarised, light settings): 27 s (256 k-points) and 32 s (192 k-points) on 16 vCPUs (AMD EPYC).", "Our DFT code, r²SCAN relaxation (4 atoms, 384 k-points, 6 steps): 39 s on 4 vCPUs (AMD EPYC).", "Our DFT code, r²SCAN relaxation (4 atoms, 2,496 k-points, 4 steps): 34 s on 16 vCPUs (AMD EPYC).", "Our DFT code, r²SCAN single point with band energies (4 atoms, 480 k-points, bands at 401 k-points): 21 s on 4 vCPUs (AMD EPYC).", "Our DFT code, r²SCAN single point with density of states (4 atoms, 2,025 k-points): 12 s on 16 vCPUs (AMD EPYC).", "Our DFT code, r²SCAN+SOC single point with density of states (4 atoms, 2,025 k-points): 70 s on 16 vCPUs (AMD EPYC).", "Together these used 78 vCPU-minutes."]}}